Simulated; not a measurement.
{"step": "MoO2Cl2* + Zn* → MoO2Cl* + ZnCl*", "face": "Mo(110)", "about": "Part of a network of reactions for the thermal atomic layer deposition of Mo on itself. The slab was cut from the crystal at rev-vdW-DF2's lattice (a = 3.149 Å), and is 6.7 Å thick, with its lowest 50% of atoms held. In rev-vdW-DF2's tests of this slab with Cl, CO and an adatom, a finer k-mesh than the energies' moved an energy of adsorption by up to 0.03 eV (1.5%), a wider cell (where the site was the same) by 0.02 eV (0.8%), and more held layers by 0.02 eV (0.9%), where the percentages are of those energies' mean size. ", "method": "Plane-wave PAW DFT in our DFT code. rev-vdW-DF2 made the structures and vibrations, from starts that learned potentials proposed, and r²SCAN+rVV10, optB88-vdW and RPBE are single points on those structures. optB88-vdW is close kin to rev-vdW-DF2, so their agreement shows little, and RPBE has no dispersion, so it binds large fragments too weakly. A star marks what is adsorbed. Each fragment is alone in its cell on a clean face, where a film that grows is crowded and rough. Energies are electronic, with no zero-point energy unless they say so. The slab is Mo64, with its lowest 32 atoms held, in a cell of 1.12 nm² by 25 Å, with a dipole correction. Its k-mesh is 2×2 shifted for structures and 3×3 for energies, which are extrapolated from a Gaussian smearing of 0.2 eV. Each energy had a search for lower electronic states. rev-vdW-DF2's also tested for a magnet, and the other methods have spin only where it found one. Wavenumbers are with the slab held still, so by the reduced mass the stretch of a bond to one of its atoms is too low, by up to about half where that atom is much the lighter. Reactants and products are each at their lowest found, and apart, from runs that aren't among those timed here. For a metal complex that any cycle doses, a whole silane, H2, O2, O3 and N2O, that is only among the forms in which it lands from the gas. Atoms count as bonded within 1.22 times the sum of their covalent radii plus 0.1 Å, and hollows of different stacking aren't told apart.", "search": "The learned potential PET-MAD began 36 scans and 80 guesses with the bonds half made, and refined the lowest, which it also tried at 24 other places. Another learned potential climbed from 32 copies of the lowest tops. DFT tried 2 of the lowest paths, and a lower one may exist. Moves between sites and conformers are taken to be faster than the step. One calculator jumped between all these structures, which is the likely cause of any warning on its trajectory's energy.", "known_errors": ["Against 15 barriers of small molecules on Ru, Rh, Ir and NiAl, derived from measurements (three are those of functionals that match molecular beams, one of them RPBE), the mean absolute error was 0.41 eV (46% of the mean size) in rev-vdW-DF2, 0.50 (55%) in r²SCAN+rVV10, 0.35 (39%) in optB88-vdW and 0.16 (18%) in RPBE. On average rev-vdW-DF2 put the 7 from the gas 0.56 eV (77%) too low, the 5 splittings on the surface 0.29 eV (31%) too low and the 3 recombinations 0.28 eV (22%) too high. In rev-vdW-DF2, 29 differences between them of over 0.2 eV (0.87 on average) were 58% off, and 86% had the right sign. So rev-vdW-DF2 missed our pass mark (0.2 eV and 25%, with differences under 50% off and 85% right in sign). RPBE met it. Trends between faces are barely tested. No measured case had a halogen, a precursor or a large ligand, or was on Mo or a silicide.", "In all 26 whole reactions that were checked against tabulated enthalpies (of metal halides, carbonyls and RuO₄), all four methods put the way from the gaseous precursor to the film too far uphill, by a mean 1.6 to 1.9 eV a molecule (47% to 57% of the mean size). Their spread doesn't show this error, and how it's shared among the steps is unknown.", "A random 162 steps were searched again on PET-MAD alone, about three times as hard and from another seed. In rev-vdW-DF2 its top was over 0.1 eV lower (about 14% of a typical barrier) in 24, and that much higher in 11. Only 10 of the lower ones were converged saddles that lead to the products, and those were at most 0.5 eV lower.", "As a test of the program alone, VASP made r²SCAN+rVV10 single points on the same structures for 1099 steps of smaller fragments without spin. Its barriers differed from our DFT code's by a mean 0.004 eV (0.6% of their mean size), and by at most 0.03."], "outcome": "On the lowest proposed path DFT couldn't converge this step's saddle, so the barrier is only an estimate, which may be too high or too low. The top is no stationary point: DFT relaxed it with its reacting coordinates held where PET-MAD's path was highest, and with springs on any other bond within the adsorbate that was about to part. ", "reaction_energy_eV": {"rev-vdW-DF2": 0.26, "r²SCAN+rVV10": 0.23, "optB88-vdW": 0.19, "RPBE": 0.04, "range": "0.22 eV, 122% of their mean size (0.07 eV without RPBE)", "signs": "agree"}, "in_rev-vdW-DF2": {"apart": {"MoO2Cl2*": "Mo to 4 Mo; Cl to 3 Mo; Cl to 2 Mo; O to 3 Mo; O to 2 Mo", "Zn*": "Zn to 4 Mo", "MoO2Cl*": "Mo to 4 Mo; Cl to 1 Mo; O to 3 Mo (×2)", "ZnCl*": "Zn to 3 Mo; Cl to 1 Mo"}, "at_the_top": {"bonds_to_the_slab_Å": {"Mo1–Mo(s)": [2.33, 2.74, 2.98, 3.31], "Cl2–Mo(s)": [2.45], "Cl3–Mo(s)": [2.55], "O4–Mo(s)": [1.94], "O5–Mo(s)": [2.08, 2.08], "Zn6–Mo(s)": [2.67, 2.74, 2.79, 3.22]}, "own_bonds_Å": {"Mo1–Cl3": 2.51, "Mo1–O4": 1.9, "Mo1–O5": 1.98, "Cl2–Zn6": 2.71}, "bader_charge_e": -1.99, "bader_charges_e": {"Mo1": 1.16, "Cl2": -0.59, "Cl3": -0.59, "O4": -1.0, "O5": -1.07, "Zn6": 0.11}, "work_function_eV": {"clean": 4.84, "with_it": 4.84}, "d_band_centre_of_the_bonded_atoms_when_clean_eV": -0.21, "largest_move_of_a_slab_atom_Å": 0.39, "wavenumbers_cm-1": "70i 31 61 82 88 101 124 142 164 186 221 236 249 327 416 425 507 597", "structure_Å": "Mo1 0.00 0.00 1.95; Cl2 -0.81 3.82 2.50; Cl3 -2.37 0.49 2.62; O4 1.79 0.56 2.21; O5 -0.71 -1.82 1.64; Zn6 -3.31 4.79 2.09; Mo(s) 2.41 0.77 0.38; Mo(s) -2.10 -1.75 0.09; Mo(s) 0.66 -1.88 0.07; Mo(s) -0.32 0.95 -0.15; Mo(s) -1.16 3.44 0.11; Mo(s) -3.03 0.83 0.19; Mo(s) -3.87 3.28 -0.03; Mo(s) -4.84 5.89 0.03; Mo(s) -2.04 5.97 -0.02"}}, "run_times": ["a search for a fragment's poses with the learned potential PET-MAD (69 atoms): 303 s on 16 vCPUs (AMD EPYC).", "a search for a step's saddles with the learned potential PET-MAD (70 atoms): 3,179 s on 16 vCPUs (Intel Xeon).", "rev-vdW-DF2 search for a saddle and its ends in our DFT code, with the learned potential PET-MAD choosing the steps (70 atoms): 2,714 s on 16 vCPUs (Intel Xeon).", "rev-vdW-DF2 relaxation of a slab in our DFT code (64 atoms): 29 s on 16 vCPUs (AMD EPYC).", "rev-vdW-DF2 single point on a slab in our DFT code, with a search for lower electronic states, 3 runs (64 to 70 atoms): 20 to 315 s each on 16 vCPUs (AMD EPYC).", "r²SCAN+rVV10 single point on a slab in our DFT code, with a search for lower electronic states, 2 runs (64 to 70 atoms): 146 to 166 s each on 16 vCPUs (AMD EPYC).", "optB88-vdW single point on a slab in our DFT code, with a search for lower electronic states, 2 runs (64 to 70 atoms): 41 to 78 s each on 16 vCPUs (AMD EPYC, Intel Xeon).", "RPBE single point on a slab in our DFT code, with a search for lower electronic states, 2 runs (64 to 70 atoms): 40 to 45 s each on 16 vCPUs (AMD EPYC).", "searches for saddles and their ends with a learned potential, and not DFT (70 atoms): 6 s on one shared H100.", "rev-vdW-DF2 force constants of an adsorbate by finite differences in our DFT code (70 atoms): 785 s on 16 vCPUs (Intel Xeon)."]}